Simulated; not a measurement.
{"formula": "Ag5Au2Bi", "space_group": "Immm", "property": "electric field gradients and quadrupole couplings", "method": {"name": "r²SCAN", "program": "dft", "known_error": "These runs use's own PAW data, which differ from the ground state's."}, "notes": ["Spin–orbit coupling is left out, which can move the gradients at and beside Au and Bi. In our tests it moved some heavy elements' by next to nothing, and Bi's in Bi₂Se₃ by over half."], "caution": "Some of these results are doubtful; see the notes after them.", "values": {"sites": {"Ag1": {"Vzz_1e21_V_per_m2": -4.27, "asymmetry": 0.52}, "Ag2": {"Vzz_1e21_V_per_m2": -1.75, "asymmetry": 0.16}, "Au": {"Vzz_1e21_V_per_m2": 3.07, "asymmetry": 0.9, "isotope": "197Au", "quadrupole_coupling_size_MHz": 40.6, "highest_NQR_line_MHz": 22.9}, "Bi": {"Vzz_1e21_V_per_m2": 14.7, "asymmetry": 0.57, "Vzz_axis": "along c", "isotope": "209Bi", "quadrupole_coupling_size_MHz": 150, "highest_NQR_line_MHz": 24.3}}}, "structure": {"cell": {"a": 3.021, "b": 9.173, "c": 11.098}, "sites": [["Ag", "2a", 0, 0, 0], ["Ag", "8l", 0, 0.2757, 0.3682], ["Au", "4i", 0, 0, 0.2507], ["Bi", "2d", 0.5, 0, 0.5]], "relaxed_in": "r²SCAN", "starting_structure": "a calculated one from the Alexandria database"}, "ground_state": {"method": "r²SCAN", "program": "dft", "energy_above_hull_meV_per_atom": 105, "magnetic_order": "none"}, "notes_on_the_results": {"notes": ["The gradients are for atoms at rest. Vzz is the tensor's principal value of largest size. A coupling is the size of eQVzz/h, for the isotope's tabulated quadrupole moment Q (Stone, IAEA, INDC(NDS)-0833, 2021, and for Bi arXiv:2503.19488). A site's number counts its element's sites in the structure's order.", "By Löwdin's projections in the DFT code, Bi's p orbital along the axis of Vzz holds 1.17 electrons, and the two across it 1.13 each on average. These counts move charge from anions to cations, so they compare only between sites with like neighbours, and to about 0.03 electron. In our tests an imbalance of under 0.2 electron followed the gradient poorly.", "The gradient at Au is less sure than the known error says. Those of linear gold(I) were 11 to 38% too small, and those of square-planar gold(III) up to 1.9 mm/s off, most of all where the measured one is near zero.", "At Ag1, Ag2 and Au, a coarser mesh of k-points may change the gradient by up to a quarter, or by 0.04 × 10²¹ V/m² where it is small.", "Where the asymmetry is near 1, Vzz's sign and axis say little."]}, "run_times": {"this_property": ["r²SCAN single point with electric field gradients (8 atoms, 3,000 k-points): 30 s on 16 vCPUs (Intel Xeon).", "r²SCAN single point with electric field gradients on a coarser k-mesh as a check (8 atoms, 1,500 k-points): 2.2 min on 4 vCPUs (Intel Xeon).", "r²SCAN single point (8 atoms, 576 k-points): 51 s on 4 vCPUs (Intel Xeon).", "Together these used 20 vCPU-minutes."]}}